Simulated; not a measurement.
{"formula": "NbFe4Au", "space_group": "F-43m", "property": "magnetic moments under pressure", "method": {"name": "r²SCAN, from cells of slightly less and more volume with the shape and atoms relaxed, at 0 K", "program": "dft", "known_error": "In our tests of r²SCAN on three strongly magnetic metals, the net moment's fall with pressure was within 12% of the measured one in two of them, but three times too small in YFe₂, and in 29 crystals whose d ln m/d ln V was 1 or more, another meta-GGA found no magnetic order in half, and typically differed by a factor of two in the rest."}, "notes": ["The values leave out spin–orbit coupling.", "The remaining notes are on the crystal's structure and ground state.", "r²SCAN puts the magnetic metals Cr, Fe and Co too low in energy beside many of their compounds, so one that has been made can seem unstable, most of all where that element is among its competing phases.", "r²SCAN can give a metal moments that are too large, or that the real one lacks, and can choose the wrong order."], "structure": {"cell": {"a": 6.87}, "sites": [["Nb", "4a", 0, 0, 0], ["Fe", "16e", 0.6261, 0.6261, 0.6261], ["Au", "4c", 0.25, 0.25, 0.25]], "relaxed_in": "r²SCAN", "starting_structure": "a calculated one from the Open Quantum Materials Database"}, "values": {"log_moment_slope_with_log_volume": 1.09, "hydrostatic_bulk_modulus_GPa": 158}, "ground_state": {"method": "r²SCAN", "program": "dft", "energy_above_hull_meV_per_atom": 35, "magnetic_order": "ferrimagnetic"}, "notes_on_the_results": {"notes": ["With 2% less and more volume (steps of 0.02 in ln V), and the shape and atoms relaxed, in the same magnetic order, the pressure changes by +3.30 and −3.03 GPa, which is a bulk modulus of 158 GPa.", "The integral of the spin density's size, which is 2.11 μB per atom, changes by −2.25% when squeezed and by +2.12% when stretched, so d ln m/d ln V is 1.09. The net moment changes by −0.186 and +0.182 μB per formula unit."]}, "run_times": {"this_property": ["r²SCAN relaxation in a fixed cell, 3 runs (6 atoms, 10×10×10 k-mesh, spin-polarised): from 10 s (1 step) to 12 s (3 steps) on 16 vCPUs (AMD EPYC), summing to 32 s."]}}